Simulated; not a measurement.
{"formula": "MgZnO2", "space_group": "Pmc2_1", "property": "a dopant's or impurity's charge states, levels and formation energy", "of": {"defect": "Fe on Zn's site"}, "series": ["Guests on Zn's site in MgZnO2 (Pmc2_1)", "Fe on Zn's site in different crystals"], "results": {"r²SCAN": {"method": {"name": "r²SCAN supercell at one k-point, searched from several starting structures in PBEsol, corrected for its size, and set against HSE06's band edges, with the energies of the states that are stable or nearly so from a larger supercell of 160 atoms", "program": "VASP 6.6.1 for the supercells and the alignment of the band edges, and our DFT code for the host's permittivities, gap in HSE06 and competing phases, with our own scripts for the search, the relaxations and the size correction", "known_error": "As it's run here, against 45 measured levels of 3d metals on a site (19 in Si or Ge), this method was 0.21 eV off on average, or 17% of the gap (101% at worst), and mostly too high, where guessing mid-gap is 24% off. Any that it didn't find in the gap (8) count as at its edge. That missed our pass mark, since it often mistook the change from one guest to another. As it's run here, 30 levels of 3d metals were 0.19 eV from measured ones on average, or 22% of their mean depth, and mostly too high. Any that it didn't find in the gap (1) count as at its edge. The tests of the method as it's run here weren't blind: the calculation, and our rules for which values count, were refined after results on those cases had been seen, though nothing was fitted to them. With earlier builds and no larger supercell, a blind test passed our mark on 28 levels of Ti to Cu, nearly all in tetrahedral semiconductors, whose depths were 0.18 eV from measured ones on average (21% of the mean depth), though both in gaps of over 3.5 eV were 0.8 eV too high. Formation energies were checked only for 8 interstitial 3d metals in Si, and were 0.43 eV (16%) from measured ones on average, and mostly too low.", "formation_energies": "They are VASP's, all lowered by 0.10 eV, which is our DFT code's difference from it on single points at a charge of +1, each with its own elements. That is because VASP's PAW files here are lighter."}, "values": {"host_band_gap_in_HSE06_eV": 3.87, "stable_charges": [1, 0], "transition_levels": [{"charges": "+1/0", "above_valence_band_eV": 3.25, "below_conduction_band_eV": 0.62}], "formation_energy_with_fermi_level_at_valence_band_top_eV": {"+1": -2.66, "0": 0.59}, "formation_energy_with_fermi_level_in_mid_gap_eV": -0.72, "growth_for_these_energies": {"favours_the_defect": "most", "chemical_potentials_from_elements_at_0_K_eV": {"Fe": 0.0, "Zn": -0.4}, "in_equilibrium_with": ["the phases into which the crystal would decompose, in its place", "elemental Fe", "solid ZnO from the Materials Project", "solid Fe₃O₄ from the Materials Project"]}, "unpaired_electrons": {"+1": 5, "0": 4}, "capture_of_a_carrier": {"charge_before": 0, "captures": "hole", "zero_phonon_line_eV": 3.24, "relaxation_energy_eV": 0.89, "mean_phonon_energy_meV": 69, "huang_rhys_factor": 12.8, "classical_barrier_to_nonradiative_capture_eV": 1.56, "emission_peak_if_radiative_eV": 2.36, "emission_width_at_300_K_eV": 0.63}, "further_charges_may_be_stable": true}, "bader_charges": {"method": "Bader's partition of r²SCAN's density in our DFT code, on VASP's structures and spins, in units of e. They are usually much smaller than formal charges.", "by_the_cell's_charge": {"+1": {"guest": 1.75, "atom_that_it_replaces": 1.27, "nearest_neighbours": [{"element": "O", "count": 4, "mean_charge": -1.45, "in_the_perfect_crystal": -1.5}]}, "0": {"guest": 1.33, "atom_that_it_replaces": 1.27, "nearest_neighbours": [{"element": "O", "count": 4, "mean_charge": -1.51, "in_the_perfect_crystal": -1.5}]}}}, "second_code": {"method": "Our DFT code repeated the stable states in r²SCAN as single points on VASP's structures and spins, with its own PAW files and its own energies of the elements. It then searched each for a lower electronic state, with the spin free and the atoms held. The structures, the band edges, any change in a larger supercell and any hydrogen-like estimate are taken from the first calculation, so those aren't checked.", "levels_above_valence_band": {"(+1/0)": {"VASP_eV": 3.25, "dft_eV": 3.32, "difference_as_percent_of_the_gap": 2.0}}, "formation_energy_from_the_elements_in_mid_gap": {"VASP_eV": -0.23, "dft_eV": -0.33, "difference_as_percent": -40.6}, "search_by_charge": {"+1": "It found no state more than 0.05 eV lower.", "0": "It found no state more than 0.05 eV lower."}}}, "HSE06": {"method": {"name": "HSE06 supercell at one k-point, with the atoms relaxed from where r²SCAN left them after a search in PBEsol, and also from where the other hybrid did, and corrected for its size, with r²SCAN's changes of energy in a larger supercell of 160 atoms", "program": "Our DFT code, after the semilocal runs in VASP 6.6.1, with our own scripts for the search, the relaxations and the size correction", "known_error": "As it's run here, against 45 measured levels of 3d metals on a site (19 in Si or Ge), this method was 0.18 eV off on average, or 16% of the gap (101% at worst), where guessing mid-gap is 24% off. Any that it didn't find in the gap (7) count as at its edge. That missed our pass mark, since it often mistook the change from one guest to another. As it's run here, 30 levels of 3d metals were 0.18 eV from measured ones on average, or 21% of their mean depth. Any that it didn't find in the gap (5) count as at its edge. The tests of the method as it's run here weren't blind: the calculation, and our rules for which values count, were refined after results on those cases had been seen, though nothing was fitted to them."}, "values": {"host_band_gap_eV": 3.87, "stable_charges": [1, 0], "transition_levels": [{"charges": "+1/0", "above_valence_band_eV": 2.99, "below_conduction_band_eV": 0.88}], "capture_of_a_carrier": {"charge_before": 0, "captures": "hole", "zero_phonon_line_eV": 2.99, "relaxation_energy_eV": 1.08, "mean_phonon_energy_meV": 70, "huang_rhys_factor": 15.4, "classical_barrier_to_nonradiative_capture_eV": 0.84, "emission_peak_if_radiative_eV": 1.91, "emission_width_at_300_K_eV": 0.69}}}, "DD-RSH-CAM": {"method": {"name": "DD-RSH-CAM supercell at one k-point, with the atoms relaxed from where r²SCAN left them after a search in PBEsol, and corrected for its size, with r²SCAN's changes of energy in a larger supercell of 160 atoms", "program": "Our DFT code, after the semilocal runs in VASP 6.6.1, with our own scripts for the search, the relaxations and the size correction", "known_error": "As it's run here, against 42 measured levels of 3d metals on a site (19 in Si or Ge), this method was 0.23 eV off on average, or 19% of the gap (89% at worst), where guessing mid-gap is 24% off. Any that it didn't find in the gap (7) count as at its edge. That missed our pass mark, since it often mistook the change from one guest to another. It gave no value for 3 more. As it's run here, 27 levels of 3d metals were 0.44 eV from measured ones on average, or 51% of their mean depth. We count that as a miss. Any that it didn't find in the gap (7) count as at its edge. It gave no value for 3 more, which may be the harder ones. The tests of the method as it's run here weren't blind: the calculation, and our rules for which values count, were refined after results on those cases had been seen, though nothing was fitted to them."}, "values": {"host_band_gap_eV": 5.73, "stable_charges": [1, 0], "further_charges_may_be_stable": true, "transition_levels": [{"charges": "+1/0", "above_valence_band_eV": 4.62, "below_conduction_band_eV": 1.11}], "capture_of_a_carrier": {"charge_before": 0, "captures": "hole", "zero_phonon_line_eV": 4.62, "relaxation_energy_eV": 1.3, "mean_phonon_energy_meV": 71, "huang_rhys_factor": 18.2, "classical_barrier_to_nonradiative_capture_eV": 2.13, "emission_peak_if_radiative_eV": 3.32, "emission_width_at_300_K_eV": 0.76}}}}, "agreement": "The functionals r²SCAN, HSE06 and DD-RSH-CAM agree that this defect can turn positive (a donor level), and that it is stable at a charge of +1 and 0. A level counts here however deep it is, and needn't dope the crystal. Further charges may be stable in r²SCAN and DD-RSH-CAM. The one level that can be compared is (+1/0): r²SCAN, HSE06 and DD-RSH-CAM put it 84%, 77% and 81% of the way up their gaps, and differ by 7% of the gap. These results aren't independent: the hybrids start from r²SCAN's structures and spins, or from each other's, and try no other charge, and r²SCAN takes HSE06's band edges. At a charge of +3 their spins differ, with a net moment of 1 μB in r²SCAN, 3 μB in HSE06 and 5 μB in DD-RSH-CAM.", "formation_energy_from_the_elements_in_mid_gap": {"about": "The guest comes from its element at 0 K, and any atom that it replaces returns to its own, so no compound limits their chemical potentials. The Fermi level is in the middle of HSE06's gap, and each method has its own lowest charge there. The elements have r²SCAN's structures and magnetic orders in each method, but for weak moments and moves worth under 0.05 eV, and any change that r²SCAN found in a larger supercell is added in each. Unless it's noted otherwise, the r²SCAN and rev-vdW-DF2 values are VASP's, shifted by our DFT code's difference from it on single points in r²SCAN. The HSE06 value comes from the same code and supercells as its levels, with no dispersion forces. The rev-vdW-DF2 value comes from single points in VASP on r²SCAN's structures and spins, at each charge within 0.5 eV of the lowest in r²SCAN. HSE06's and rev-vdW-DF2's formation energies haven't been checked against measurements. HSE06's value rests on elemental Fe, and a hybrid is poorly suited to a magnetic metal.", "r²SCAN": {"program": "VASP, shifted towards our DFT code", "charge": 1, "energy_eV": -0.33}, "HSE06": {"program": "our DFT code", "charge": 1, "energy_eV": -0.9, "by_charge_with_fermi_level_at_valence_band_top_eV": {"+1": -2.83, "0": 0.15}}, "rev-vdW-DF2": {"program": "VASP, shifted towards our DFT code", "charge": 1, "energy_eV": 0.17}, "agreement": {"on_the_sign": "they disagree", "spread_eV": 1.07, "spread_as_percent_of_the_mean_size": 229}}, "explaining_quantities": {"about": "These are for the first supercell, and the charges that came out stable, except those whose energy is only an estimate. Each functional relaxes from the last one's structure, and stops once it's predicted to gain under 8 meV more (16 in r²SCAN, after its first step), so distances may be a few hundredths of an Å off its own minimum, or still the last one's. One k-point can split bonds that should be equal, by as much as 6% for a soft centre in a narrow gap, and so a splitting of that size doesn't show a real distortion. A guest's move off its site may be false too. Orbitals are Kohn–Sham ones at the supercell's one k-point, which misses the band edges, and count from that functional's own valence-band top with no correction for the cell's charge, so they aren't transition levels. The nearest atoms needn't all be bonded.", "host_band_edges_on_r²SCAN's_structure_with_the_mean_potentials_aligned": {"r²SCAN": {"valence_band_top_eV": 0.0, "conduction_band_bottom_eV": 2.66}, "HSE06": {"valence_band_top_eV": -0.92, "conduction_band_bottom_eV": 2.95}}, "host_static_permittivity_in_r²SCAN_principal_values": [6.5, 6.9, 7.7], "r²SCAN": {"moments_and_shares": "within VASP's atomic spheres", "nearest_atoms_of_the_replaced_atom_Å": {"O": [1.97, 1.98, 1.98, 1.99]}, "by_charge": {"+1": {"no_atom_moved_in_this_functional": true, "nearest_atoms_Å": {"O": [1.9, 1.9, 1.9, 1.91]}, "guest_off_its_site_Å": 0.01, "largest_move_of_a_host_atom_Å": 0.09, "the_cell's_moment_μB": 5, "moment_on_the_guest_μB": 4.02, "highest_filled_orbital": {"eV": -0.1, "percent_on_the_guest": 2}, "lowest_empty_orbital": {"eV": 2.23, "percent_on_the_guest": 88}}, "0": {"nearest_atoms_Å": {"O": [1.99, 1.99, 2.01, 2.03]}, "guest_off_its_site_Å": 0.05, "largest_move_of_a_host_atom_Å": 0.05, "the_cell's_moment_μB": 4, "moment_on_the_guest_μB": 3.56, "highest_filled_orbital": {"eV": 3.12, "percent_on_the_guest": 91}, "lowest_empty_orbital": {"eV": 3.53, "percent_on_the_guest": 2}}}}, "HSE06": {"moments_and_shares": "Hirshfeld's and Voronoi's, in our DFT code", "nearest_atoms_of_the_replaced_atom_Å": {"O": [1.97, 1.98, 1.98, 1.99]}, "by_charge": {"+1": {"nearest_atoms_Å": {"O": [1.89, 1.89, 1.89, 1.9]}, "guest_off_its_site_Å": 0.01, "largest_move_of_a_host_atom_Å": 0.1, "the_cell's_moment_μB": 5, "moment_on_the_guest_μB": 4.15, "highest_filled_orbital": {"eV": -0.09, "percent_on_the_guest": 1}, "lowest_empty_orbital": {"eV": 4.21, "percent_on_the_guest": 80}}, "0": {"nearest_atoms_Å": {"O": [1.99, 2.0, 2.02, 2.04]}, "guest_off_its_site_Å": 0.05, "largest_move_of_a_host_atom_Å": 0.05, "the_cell's_moment_μB": 4, "moment_on_the_guest_μB": 3.61, "highest_filled_orbital": {"eV": 2.5, "percent_on_the_guest": 84}, "lowest_empty_orbital": {"eV": 4.76, "percent_on_the_guest": 2}}}}, "DD-RSH-CAM": {"moments_and_shares": "Hirshfeld's and Voronoi's, in our DFT code", "nearest_atoms_of_the_replaced_atom_Å": {"O": [1.98, 1.98, 1.98, 1.99]}, "by_charge": {"+3": {"is_settled": false, "nearest_atoms_Å": {"O": [1.89, 1.89, 1.89, 1.9]}, "guest_off_its_site_Å": 0.01, "largest_move_of_a_host_atom_Å": 0.41, "the_cell's_moment_μB": 5, "moment_on_the_guest_μB": 4.39, "highest_filled_orbital": {"eV": 0.14, "percent_on_the_guest": 0}, "lowest_empty_orbital": {"eV": 4.21, "percent_on_the_guest": 0}}, "+1": {"nearest_atoms_Å": {"O": [1.88, 1.89, 1.89, 1.89]}, "guest_off_its_site_Å": 0.0, "largest_move_of_a_host_atom_Å": 0.1, "the_cell's_moment_μB": 5, "moment_on_the_guest_μB": 4.38, "highest_filled_orbital": {"eV": -0.14, "percent_on_the_guest": 0}, "lowest_empty_orbital": {"eV": 6.53, "percent_on_the_guest": 2}}, "0": {"nearest_atoms_Å": {"O": [2.01, 2.01, 2.03, 2.06]}, "guest_off_its_site_Å": 0.04, "largest_move_of_a_host_atom_Å": 0.05, "the_cell's_moment_μB": 4, "moment_on_the_guest_μB": 3.73, "highest_filled_orbital": {"eV": 2.02, "percent_on_the_guest": 82}, "lowest_empty_orbital": {"eV": 6.64, "percent_on_the_guest": 2}}}}}, "structure": {"host": {"relaxed_in": "r²SCAN", "relaxed_by": "our DFT code", "cell": {"a": 3.265, "b": 5.614, "c": 5.153}, "sites": [["Mg", "2a", 0, 0.1706, 0], ["Zn", "2b", 0.5, 0.333, 0.5002], ["O", "2a", 0, 0.1638, 0.6163], ["O", "2b", 0.5, 0.3324, 0.1146]], "starting_structure": "an ordered model of a disordered alloy, made by putting other elements into a structure from the Materials Project or the Crystallography Open Database and relaxing it with the learned potential PET-OMat"}, "defect_in_r²SCAN": {"supercell_vectors_Å": [[-6.529, 5.614, 5.153], [-6.529, 5.614, -5.153], [-6.529, -5.614, 5.153]], "the_16_nearest_atoms_from_the_guest_by_charge_Å": {"+1": [["O", 0.0, 1.81, 0.55], ["O", -1.57, -0.91, 0.57], ["O", 1.57, -0.91, 0.57], ["O", 0.0, 0.0, -1.91], ["O", 0.0, 0.0, 3.13], ["Mg", -1.64, -0.91, 2.59], ["Mg", 1.64, -0.91, 2.59], ["Mg", -1.64, -0.92, -2.6], ["Mg", 1.64, -0.92, -2.6], ["Zn", 0.0, 1.89, 2.6], ["Zn", 0.0, 1.91, -2.6], ["Mg", -1.65, 2.8, -0.01], ["Mg", 1.65, 2.8, -0.01], ["Mg", 1.63, -2.84, -0.01], ["Mg", -1.63, -2.84, -0.01], ["Zn", -3.3, 0.02, -0.02]], "0": [["O", 1.67, -0.92, 0.55], ["O", -1.68, -0.91, 0.55], ["O", -0.01, 1.92, 0.58], ["O", 0.0, -0.01, -2.03], ["O", 0.0, 0.01, 3.12], ["Mg", 1.64, -0.88, 2.53], ["Mg", -1.64, -0.88, 2.53], ["Zn", 0.0, 1.91, 2.57], ["Mg", -1.64, -0.89, -2.62], ["Zn", 0.0, 1.89, -2.61], ["Mg", 1.64, -0.89, -2.62], ["Mg", -1.64, -2.8, -0.04], ["Mg", 1.64, -2.8, -0.05], ["Mg", 1.63, 2.81, -0.03], ["Mg", -1.63, 2.82, -0.04], ["Zn", 3.29, 0.04, -0.05]]}}}, "notes": {"on all the methods": ["Charges from +4 to −2 were calculated, in a supercell of 64 atoms whose images lie 10.0 Å apart. There, at one mean-value k-point, away from Γ, VASP relaxed 60 defect structures with PBEsol, and then, with r²SCAN, the best at each charge that the defect held. A relaxation stops, often at its first step in the second functional, once it is predicted to gain under 4 meV more in the first or 8 meV in the second (16 after its first step), and that gain is counted. One that runs out of steps may have up to 50 meV left. The size correction (after Kumagai and Oba) uses a static permittivity of 6.5 to 7.7 by axis. Of the structures in PBEsol, 8 began from random distortions, at charges of +1 and 0. Where PBEsol left other forms near the best there, the lowest few were relaxed in r²SCAN too. Last, one in PBEsol began from the best structure of a nearby charge. That stage found no clearly lower state that is counted.", "An electron that might trap itself beside it wasn't sought.", "Only the nearest neighbours are listed, so longer bonds may be left out.", "Every value leaves out spin–orbit coupling, which in r²SCAN hardly changes the host's gap.", "The host was relaxed with its symmetry kept. On a coarser k-mesh that both codes took, VASP's gap with the supercell's PAW files differs from our DFT code's in HSE06 by −0.040 eV (−1.0%), and in DD-RSH-CAM by −0.059 eV (−1.0%). The conduction-band bottom is set by our DFT code's gap, so depths below it from VASP's cells would change by as much against VASP's own.", "DD-RSH-CAM's share of exact exchange comes from the electronic permittivity in r²SCAN, and wasn't made self-consistent. Fitted to the screening in the random-phase approximation on r²SCAN's bands, its inverse range is 1.39 Å⁻¹.", "The search can still miss a lower structure. In 91 settled defects of a random sample, twelve further random starting structures at each charge that they held lowered the least energy at some Fermi level by over 0.1 eV in 11, in r²SCAN's first supercell. The median of those falls was 0.4 eV (17% of the gap), and the largest 1.9 eV. Counting unstable charges too, 27 of 424 states fell by over 0.1 eV. This record's values include no such further random structures.", "To scale any error here, 0.1 eV is 2.6% of this crystal's gap in HSE06. The tests and other runs of ours that the methods' notes cite mostly used earlier builds of the programs."], "on r²SCAN": ["At a charge of +3 and +2, HSE06's search found another spin lower, by up to 0.95 eV. That may not have been run or counted in r²SCAN, so its energy there may be too high, and a level wrong or missing.", "Aligned by the mean electrostatic potential, HSE06's valence-band top lies 0.92 eV below r²SCAN's, and its conduction-band bottom 0.29 eV above r²SCAN's, whose gap is 2.66 eV with the supercell's settings. Unless it is said below, a deep level stays put while those edges move, so its depth changes by that edge's shift.", "With r²SCAN, VASP also relaxed the states that are stable or nearly so in a larger supercell, of 160 atoms whose images lie 13.1 Å apart, and corrected them likewise. That changed their energies by −0.01 eV at +1 and −0.01 eV at 0. The results include those changes, while the structures and the relaxation that follows a capture are the first cell's. Any other charge takes the change of the nearest one that was repeated. Counting from the valence-band top, the first cell alone gave (+1/0) at 3.24 eV.", "At a charge of 0, with four unpaired electrons and 93% of the atoms' spin on one Fe, it has 4 O at 1.99 to 2.03 Å, where Zn had 4 O at 1.98 Å. At a charge of +1, with five unpaired electrons and 84% of the atoms' spin on one Fe, it has 4 O at 1.90 Å, where Zn had 4 O at 1.98 Å.", "These energies put the crystal 51 meV per atom above its competing phases of other formulas, so it is taken as level with them, which narrows the chemical potentials' range or fixes them.", "At a charge of 0 the defect can capture a hole from the valence-band top, which frees 3.24 eV. The atoms then move, by 1.1 amu^½ Å in mass-weighted distance, and give 0.89 eV to phonons, so the emission peaks at 2.36 eV. Of that relaxation, 0.32 eV is the correction for the cell's size, mostly for the ions' polarisation beyond it. The motion and its forces are only those within the cell. By the forces that set off that motion, the phonons' mean energy is 69 meV, and so the Huang–Rhys factor is 13. That makes the band 0.58 eV wide at half its height in the cold, and 0.63 eV at 300 K. The two states' parabolas cross 1.6 eV up, which is the classical barrier to capture without light. Any error in HSE06's gap passes into these energies. Stiff modes rule the phonons' mean energy, so the Huang–Rhys factor is a lower bound. This isn't the light of a transition within Fe's own d or f shells, which wasn't calculated. In our tests of an earlier version of this method in GaN, emission peaks were 0.15 to 0.9 eV too low, or 4 to 26% of its gap.", "Where Fe has a partly filled d or f shell, its levels are less sure, since r²SCAN misplaces such a shell.", "With the Fermi level at the valence-band top, the formation energy is −1.44 eV at a charge of +2. By these runs that charge is never stable, and in a larger cell the defect may not keep it.", "No formation energy is given at a charge of +3 or −2, where the spin that lay lowest in PBEsol had some of its charge in a band, so that the one that was kept may be an excited state.", "O₂ is taken as no richer than at 1000 K and 1 bar, and all else is at 0 K. With the Fermi level less than 2.66 eV above the valence-band top its energy is below zero, so it would form until it had pushed the Fermi level back. No growth is in equilibrium with so unstable a crystal. ", "HSE06 often makes so wide a gap too narrow, by a few tenths of an eV or, in the widest, by over 2 eV, so levels may lie further from one edge or both than is given, and one just inside the true gap may be missed. The edges' error also passes into the formation energies of charged states, and of those with a shallow or localised carrier.", "The chemical potentials rest on energies at 0 K in r²SCAN, by our DFT code, of the elements, the host and any competing phases, each relaxed within its symmetry and searched for lower magnetic states in small cells. Those phases were picked from lists of known and predicted crystals by earlier calculations and learned potentials' estimates, so one may have been missed. Unmeasured cells that seem to be only the host with a little of the guest weren't counted."], "on HSE06": ["Our DFT code then relaxed the perfect cell and eight of the defect's structures in HSE06, on the same lattice. The perfect cell's atoms moved by up to 0.01 Å, which gained 0.01 eV, and the defect's structures were given the same moves beforehand. The valence-band top and the gap of 3.87 eV are HSE06's by our DFT code for the crystal's own cell, whose atoms were relaxed likewise, but on a k-mesh and with its symmetry kept. That hardly changed the gap.", "At each structure's end our DFT code searched for a lower electronic state, with the net spin free. The atoms were held in that search, so it can miss a state that is lower only once they have moved. At a charge of +3 the state that counts is that search's, with three unpaired electrons, and lies 0.33 eV below the state with one unpaired electron from which the search began, which is part of its gain on relaxing. At a charge of +2 the state that counts is that search's, with four unpaired electrons, and lies 0.95 eV below the state with two unpaired electrons from which the search began, which is part of its gain on relaxing. At a charge of −2 it found a state 0.39 eV lower, with a net moment of 4.0 μB, which isn't counted, since a carrier is in a band or a wide orbital there, which gains too much by exchange with itself in so small a cell.", "At a charge of +3 the defect was also relaxed from the structure and spin that it has in DD-RSH-CAM, which gave no clearly lower state that it holds tightly.", "With r²SCAN, VASP also relaxed the states that are stable or nearly so in a larger supercell, of 160 atoms whose images lie 13.1 Å apart, and corrected them likewise. That changed their energies by −0.01 eV at +1 and −0.01 eV at 0. HSE06 wasn't run in that cell, and its energies at those charges are given the same changes. Any other charge takes the change of the nearest one that was repeated.", "As the Fermi level rises through the gap, the defect's charge goes from +1 to 0. (+1/0) lies 2.99 eV above the valence-band top and 0.88 eV below the conduction-band bottom. No negative state was found to be stable in the gap.", "Counting from the valence-band top, the study from r²SCAN's energies, in the same gap, has (+1/0) at 3.24 eV.", "At a charge of 0, with four unpaired electrons and 90% of the atoms' spin on one Fe, it has 4 O at 1.99 to 2.04 Å, where Zn had 4 O at 1.98 Å. At a charge of +1, with five unpaired electrons and 83% of the atoms' spin on one Fe, it has 4 O at 1.89 Å, where Zn had 4 O at 1.98 Å.", "The defect's own relaxation in HSE06 gained 0.48 eV at +3, 1.02 eV at +2, 0.01 eV at +1, 0.02 eV at 0 and 0.07 eV at −2.", "At a charge of 0 the defect can capture a hole from the valence-band top, which frees 2.99 eV. The atoms then move, by 1.2 amu^½ Å in mass-weighted distance, and give 1.08 eV to phonons, so the emission peaks at 1.91 eV. Of that relaxation, 0.34 eV is the correction for the cell's size, mostly for the ions' polarisation beyond it. The motion and its forces are only those within the cell. By the forces that set off that motion, the phonons' mean energy is 70 meV, and so the Huang–Rhys factor is 15. That makes the band 0.65 eV wide at half its height in the cold, and 0.69 eV at 300 K. The two states' parabolas cross 0.84 eV up, which is the classical barrier to capture without light. Any error in HSE06's gap passes into these energies. Stiff modes rule the phonons' mean energy, so the Huang–Rhys factor is a lower bound. This isn't the light of a transition within Fe's own d or f shells, which wasn't calculated. This hybrid's light, as it's calculated here, wasn't checked against measurement.", "Where Fe has a partly filled d or f shell, its levels are less sure, since its starting structures and spins come from semilocal functionals, and a hybrid too can misplace such a shell.", "HSE06 often makes so wide a gap too narrow, by a few tenths of an eV or, in the widest, by over 2 eV, so levels may lie further from one edge or both than is given, and one just inside the true gap may be missed."], "on DD-RSH-CAM": ["Our DFT code then relaxed the perfect cell and eight of the defect's structures in DD-RSH-CAM, on the same lattice. The perfect cell's atoms moved by up to 0.01 Å, which gained 0.01 eV, and the defect's structures were given the same moves beforehand. The valence-band top and the gap of 5.73 eV are DD-RSH-CAM's by our DFT code for the crystal's own cell, whose atoms were relaxed likewise, but on a k-mesh and with its symmetry kept. That widened the gap by 0.01 eV. DD-RSH-CAM's share of exact exchange falls from 100% at short range to 30% at long range, which is the inverse of the crystal's electronic permittivity, and is half way between at 0.3 Å.", "At a charge of +3 the last holes include some on the host's atoms, up to 6.1 Å from the guest. Their level of 1.00 eV is hardly deeper, if at all, than that of a hole in the perfect crystal, which we estimate at 1.14 eV. So that charge isn't counted. Whether a charge more positive than +1 is stable isn't known.", "At each structure's end our DFT code searched for a lower electronic state, with the net spin free. The atoms were held in that search, so it can miss a state that is lower only once they have moved. At a charge of +2 the state that counts is that search's, with four unpaired electrons, and lies 3.24 eV below the state with no net spin from which the search began, which is part of its gain on relaxing. At a charge of −2 it found a state 0.65 eV lower, with a net moment of 4.0 μB, which isn't counted, since a carrier is in a band or a wide orbital there, which gains too much by exchange with itself in so small a cell.", "With r²SCAN, VASP also relaxed the states that are stable or nearly so in a larger supercell, of 160 atoms whose images lie 13.1 Å apart, and corrected them likewise. That changed their energies by −0.01 eV at +1 and −0.01 eV at 0. DD-RSH-CAM wasn't run in that cell, and its energies at those charges are given the same changes. Any other charge takes the change of the nearest one that was repeated.", "As the Fermi level rises through the gap, the defect's charge seems to go from +3 to +1, then 0. (+3/+1) isn't settled, and came out 1.00 eV above the valence-band top and 4.73 eV below the conduction-band bottom. It takes more than one electron at once (negative U), and there the charge +2 lies 0.91 eV higher. (+1/0) lies 4.62 eV above the valence-band top and 1.11 eV below the conduction-band bottom. No negative state was found to be stable in the gap.", "Counting from the valence-band top, the study from r²SCAN's energies, in HSE06's gap of 3.9 eV, has (+1/0) at 3.24 eV. That puts (+1/0) 0.62 eV below HSE06's conduction-band bottom.", "At a charge of 0, with four unpaired electrons and 93% of the atoms' spin on one Fe, it has 4 O at 2.01 to 2.06 Å, where Zn had 4 O at 1.98 Å. At a charge of +1, with five unpaired electrons and 87% of the atoms' spin on one Fe, it has 4 O at 1.89 Å, where Zn had 4 O at 1.98 Å. At a charge of +3, with five unpaired electrons and 63% of the atoms' spin on one Fe, it has 4 O at 1.89 Å, where Zn had 4 O at 1.98 Å.", "The defect's own relaxation in DD-RSH-CAM gained 1.76 eV at +3, 3.37 eV at +2, 0.01 eV at +1, 0.02 eV at 0 and 0.25 eV at −2.", "At a charge of 0 the defect can capture a hole from the valence-band top, which frees 4.62 eV. The atoms then move, by 1.3 amu^½ Å in mass-weighted distance, and give 1.30 eV to phonons, so the emission peaks at 3.32 eV. Of that relaxation, 0.36 eV is the correction for the cell's size, mostly for the ions' polarisation beyond it. The motion and its forces are only those within the cell. By the forces that set off that motion, the phonons' mean energy is 71 meV, and so the Huang–Rhys factor is 18. That makes the band 0.72 eV wide at half its height in the cold, and 0.76 eV at 300 K. The two states' parabolas cross 2.1 eV up, which is the classical barrier to capture without light. Any error in DD-RSH-CAM's gap passes into these energies. Stiff modes rule the phonons' mean energy, so the Huang–Rhys factor is a lower bound. This isn't the light of a transition within Fe's own d or f shells, which wasn't calculated. This hybrid's light, as it's calculated here, wasn't checked against measurement.", "Where Fe has a partly filled d or f shell, its levels are less sure, since its starting structures and spins come from semilocal functionals, and a hybrid too can misplace such a shell.", "In our tests on oxides of Zn, Cd or main-group metals, DD-RSH-CAM's gap was usually wider than the measured one, in nine of them by 0.7 eV on average. So this gap may be too wide, and levels may lie nearer one edge or both than is given.", "The search can miss holes that are trapped on separate anions, and the hybrid was given a further start for them only where its notes say so, on one choice of atoms. So a state with several holes may lie lower than any here, by some tenths of an eV or more, which would move or add levels on the valence band's side."]}, "run_times": ["HSE06 single point, with a search for lower states, in our DFT code, 2 runs (64 atoms): 159 to 265 s each on 8 vCPUs (AMD EPYC).", "HSE06 relaxation, with a search for lower states, in our DFT code, 9 runs (64 atoms): 133 to 2,263 s each on 8 vCPUs (AMD EPYC, Intel Xeon).", "HSE06 band edges of the host in our DFT code (8 atoms): 12 s on 16 vCPUs (AMD EPYC).", "HSE06 relaxation of the host's own cell in our DFT code (8 atoms): 16 s on 8 vCPUs (AMD EPYC).", "HSE06 band edges of the host in our DFT code (8 atoms): 24 s on 8 vCPUs (AMD EPYC).", "DD-RSH-CAM single point, with a search for lower states, in our DFT code, 2 runs (64 atoms): 240 to 305 s each on 8 vCPUs (AMD EPYC).", "DD-RSH-CAM relaxation, with a search for lower states, in our DFT code, 10 runs (64 atoms): 191 to 16,036 s each on 8 vCPUs (AMD EPYC, Intel Xeon).", "DD-RSH-CAM band edges of the host in our DFT code (8 atoms): 14 s on 16 vCPUs (AMD EPYC).", "DD-RSH-CAM relaxation of the host's own cell in our DFT code (8 atoms): 81 s on 8 vCPUs (Intel Xeon).", "DD-RSH-CAM band edges of the host in our DFT code (8 atoms): 54 s on 8 vCPUs (Intel Xeon).", "HSE06 single point of a reference in our DFT code, 2 runs (1 to 2 atoms): 28 to 72 s each on 8 vCPUs (AMD EPYC).", "r²SCAN single point, with a search for lower states, in our DFT code, 3 runs (64 atoms): 29 to 105 s each on 8 vCPUs (AMD EPYC).", "r²SCAN single point of a reference in our DFT code, 2 runs (1 to 2 atoms): 6 to 8 s each on 8 vCPUs (AMD EPYC)."]}